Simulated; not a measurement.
{"formula": "Sr2Ir", "space_group": "Fm-3m", "property": "Mössbauer parameters", "of": {"nucleus": "193Ir"}, "method": {"name": "r²SCAN", "program": "dft", "known_error": "In our tests its isomer shifts missed 7 measured ones by 0.12 mm/s on average, of a range of 2.5, but none was in an alloy."}, "notes": ["The parameters are for atoms at rest. They are calculated with harder PAW data than usual. Velocities are for the γ ray of 73 keV.", "The isomer shift is against Ir metal, from the density at the nucleus by a straight line that is fitted to the measured shifts of 7 sites. So few sites make the known error itself unsure, and five of them are complex ions, which we calculated in salts of our own choice.", "The line was fitted to shifts from −2.26 to +0.26 mm/s, so one outside that range may be further off.", "The values leave out spin–orbit coupling."], "values": {"sites": {"Ir": {"isomer_shift_mm_per_s": 2.28, "quadrupole_splitting_mm_per_s": 0}}}, "structure": {"cell": {"a": 7.212}, "sites": [["Sr", "8c", 0.25, 0.25, 0.25], ["Ir", "4a", 0, 0, 0]], "relaxed_in": "r²SCAN", "starting_structure": "a calculated one from the Materials Project"}, "ground_state": {"method": "r²SCAN", "program": "dft", "energy_above_hull_meV_per_atom": 156, "magnetic_order": "none"}, "notes_on_the_results": {"notes": ["By Löwdin's projections, Ir's d orbitals hold 8.43 electrons. These counts move charge from anions to cations, so they compare only between sites with like neighbours, and to about 0.03 electron."]}, "run_times": {"this_property": ["r²SCAN single point with electric field gradients, 2 runs (3 atoms, 800 eV cutoff): 21 s (16×16×16 k-mesh) and 38 s (22×22×22 k-mesh) on 4 vCPUs (AMD EPYC).", "r²SCAN single point (3 atoms, 13×13×13 k-mesh): 8 s on 4 vCPUs (AMD EPYC).", "Together these used 4.5 vCPU-minutes."]}}